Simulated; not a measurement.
{"formula": "CaAg8Zn4", "space_group": "I4/mmm", "property": "relaxed structure and formation energy", "method": {"name": "r²SCAN", "program": "dft", "known_error": "On alloys and other crystals with few anions or none in our tests, it missed measured formation enthalpies by 0.05 eV per atom and volumes by 1.5% on average. Its competing phases and elements may have used any of our builds. Put on one zero, their energies agreed within 0.13 meV per atom in nine of ten, but about one magnetic run in fifty ended in another state."}, "notes": ["A learned potential took the relaxation's first steps, and DFT finished it. No distortion of lower symmetry was looked for, except any that an order of spins or orbitals brings, so the crystal may be unstable against one.", "The hull is built from a list of measured and predicted phases of these elements, in the same method. Most of those were relaxed by a learned potential and then loosely by DFT, which in a few left the potential's cell as it was.", "In our tests the cohesive energies of 22 transition metals missed by 0.4 eV per atom on average, and a compound carries its elements' errors in proportion.", "The states at the Fermi level are averaged over about 0.1 eV.", "A label such as Ag1 counts that element's sites, in the structure's order.", "The formation energy is relative to fcc Ca, fcc Ag and hcp Zn.", "Our list of phases has no other structure of this formula, so none was compared."], "structure": {"cell": {"a": 9.328, "c": 5.196}, "sites": [["Ca", "2a", 0, 0, 0], ["Ag", "8i", 0.3487, 0, 0], ["Ag", "8j", 0.2818, 0.5, 0], ["Zn", "8f", 0.25, 0.25, 0.25]], "relaxed_in": "r²SCAN", "before_relaxation": {"source": "a calculated one from the Open Quantum Materials Database", "space_group": "I4/mmm", "cell": {"a": 9.431, "c": 5.292}, "sites": [["Ca", "2a", 0, 0, 0], ["Ag", "8i", 0.3467, 0, 0], ["Ag", "8j", 0.2822, 0.5, 0], ["Zn", "8f", 0.25, 0.25, 0.25]]}}, "values": {"formation_energy_eV_per_atom": -0.141, "energy_above_hull_meV_per_atom": 0, "cohesive_energy_eV_per_atom": 2.52, "band_gap_eV": 0.0, "states_at_fermi_level_per_eV_per_atom": 0.33, "unenhanced_sommerfeld_coefficient_mJ_per_K2_per_mol_of_atoms": 0.78, "density_g_per_cm3": 8.55, "volume_Å3_per_atom": 17.39, "magnetic_order": "none", "dimensions_of_bonding": 3, "is_polar": false, "nearest_neighbours_Å": {"Zn–Zn": 2.6, "Ag–Zn": 2.69, "Ag–Ag": 2.82, "Ca–Ag": 3.25}, "neighbours": {"Ca": "12 Ag (4 at 3.25 and 8 at 3.30 Å) and 8 Zn at 3.54 Å", "Ag1": "9 Ag at 2.82 to 3.28 Å, 4 Zn at 2.82 Å and 1 Ca at 3.25 Å", "Ag2": "4 Zn at 2.69 Å, 6 Ag (2 at 2.87, 2 at 2.88 and 2 at 2.98 Å) and 2 Ca at 3.30 Å [distorted icosahedron]", "Zn": "2 Zn at 2.60 Å, 8 Ag (4 at 2.69 and 4 at 2.82 Å) and 2 Ca at 3.54 Å [icosahedron]"}, "lowest_mixture_of_other_formulas": [{"formula": "CaAg7Zn5", "space_group": "Imm2", "share_of_atoms": 0.8, "formation_energy_eV_per_atom": -0.146, "structure_is_from": "Alexandria"}, {"formula": "Ag", "share_of_atoms": 0.131}, {"formula": "Ca2Ag7", "space_group": "Cmcm", "share_of_atoms": 0.069, "formation_energy_eV_per_atom": -0.218, "structure_is_from": "the Materials Project"}], "energy_above_that_mixture_meV_per_atom": -9}, "notes_on_the_results": {"notes": ["The relaxed crystal is itself among the listed phases, one from OQMD.", "No lower state came from starting with parallel spins."]}, "run_times": {"relaxation_and_ground_state": ["The learned potential PET-MAD, first guess at the structure, which DFT may not use (13 atoms): 12 s on 4 vCPUs (AMD EPYC).", "r²SCAN single point, 5 runs (13 atoms): from 12 s (45 k-points, spin-polarised) to 24 s (384 k-points) on 4 vCPUs (AMD EPYC), summing to 90 s.", "r²SCAN relaxation (13 atoms, 160 k-points, 4 steps): 7 s on 16 vCPUs (AMD EPYC).", "r²SCAN single point with band energies (13 atoms, 180 k-points, bands at 129 k-points): 19 s on 16 vCPUs (AMD EPYC).", "Together these used 14 vCPU-minutes."]}}